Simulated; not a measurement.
{"material": "amorphous Al₆₆Ta₂₅Ti₉ oxide", "family": "amorphous high-κ oxides", "design": {"base": "Al", "second": "Ti", "second_percent": 9, "third": "Ta", "third_percent": 25, "fourth": null, "fourth_percent": 0, "nitrogen": 0}, "nominal_atomic_percent": {"Al": 23.61, "O": 64.22, "Ta": 8.94, "Ti": 3.22}, "method": "The learned potential PET-MAD-S 1.6 cooled 6 melts of about 98 atoms (starting temperature 4000 to 4500 K) at 88 to 98 K/ps, with its pressure corrected to DFT's, to 45% of their starting temperature, and then to 300 K in a few ps. r²SCAN+rVV10 then relaxed each glass's atoms and volume at 0 K. Springs kept the hot anions from pairing. So fast a quench leaves more disorder than a real glass has, and the composition may really crystallise or unmix. VASP then calculated the cells in r²SCAN+rVV10 at one k-point, without spin. A cell counts as relaxed if no force is over 0.15 eV/Å. A learned potential proposes how the ions follow a strain or a field, and directions in which it slides are pinned. That can leave one cell's modulus a fifth too high. The moduli are Voigt's averages, an upper bound. Neighbours are counted within 1.32 times the cation's usual distance to its three nearest anions, and their means are over the cations. The mean bond length averages each kind of bond's median. The formation energy is from the elements' crystals and molecules, whose runs had their own cutoff and k-meshes, with no correction. The electrons' responses are plain r²SCAN's. The spectrum is of independent electrons on a finer mesh, with the empty bands raised by HSE06's shift. Tauc's line is fitted where α is 30,000 to 200,000 per cm, and no gap is given where it ends well below the cells' lowest transitions. The index is at 633 nm, from ε∞ in a finite field, with that spectrum's dispersion.", "check_against_measurements": {"summary": "Against measurements on dense films and bulk glasses of oxides and oxynitrides, this method's mean error, and its root-mean-square error in a change, were: density 1% low and 5% (45 cases); Young's modulus 18% low and 21% (29 cases); index 1% high and 3% (34 cases); dielectric constant κ 3% low and 37% (76 cases); Tauc gap 13% low and 23% (31 cases, and 1 with no value). Over amorphous materials of all sorts, they were 1% high and 2% for 50 bond lengths, and 1% high and 13% for 53 coordination numbers. No formation energy or thermal conductivity was compared.", "properties": {"density": {"bar": "met", "least_change_taken_as_resolved": "12%"}, "Young's modulus": {"bar": "missed, with an error in a change of 21% (23% among films), against a bar of 11% and 64% for predicting no change", "least_change_taken_as_resolved": "26%"}, "refractive index": {"bar": "missed, with an error in a change of 4.1% among films, against a bar of 3.5% and 19% for predicting no change", "least_change_taken_as_resolved": "7%"}, "dielectric constant κ": {"bar": "missed, with an error in a change of 37% (45% among films), against a bar of 15% and 90% for predicting no change", "least_change_taken_as_resolved": "57%"}, "Tauc gap": {"bar": "missed, with an error in a change of 23%, against a bar of 9% and 39% for predicting no change", "least_change_taken_as_resolved": "26%"}, "mean bond length": {"bar": "missed, with an error in a change of 2.7% among films, against a bar of 2% and 22% for predicting no change", "least_change_taken_as_resolved": "4%"}, "mean coordination number": {"bar": "missed, with an error in a change of 13% (15% among films), against a bar of 10% and 69% for predicting no change", "least_change_taken_as_resolved": "17%"}}}, "density_g_per_cm3": {"mean": 4.883, "standard_error": 0.058, "cells": 6}, "youngs_modulus_gpa": {"mean": 140.6, "standard_error": 5.18, "cells": 6}, "refractive_index": {"mean": 1.883, "standard_error": 0.015, "cells": 4}, "static_dielectric_constant": {"mean": 12.424, "standard_error": 0.724, "cells": 4}, "tauc_gap_ev": {"mean": 4.391, "standard_error": 0.105, "cells": 4}, "mean_coordination": {"mean": 5.028, "standard_error": 0.01, "cells": 6}, "mean_bond_length_angstrom": {"mean": 1.875, "standard_error": 0.002, "cells": 6}, "formation_energy_ev_per_atom": {"mean": -3.159, "standard_error": 0.008, "cells": 6}, "reuss_lower_bound_on_youngs_modulus_gpa": 130.088, "neighbours": {"Al": {"O": {"number": 4.676, "median_distance_angstrom": 1.813}}, "O": {"Al": {"number": 1.715, "median_distance_angstrom": 1.813}, "Ta": {"number": 0.807, "median_distance_angstrom": 1.981}, "Ti": {"number": 0.277, "median_distance_angstrom": 1.949}}, "Ta": {"O": {"number": 5.774, "median_distance_angstrom": 1.981}}, "Ti": {"O": {"number": 5.526, "median_distance_angstrom": 1.949}}}, "spectrum": {"note": "Near and below the gap it includes the defect states that so fast a quench leaves.", "photon_energy_ev": [3.4, 3.9, 4.4, 4.9, 5.4, 5.9, 6.4, 6.9, 7.4], "epsilon_2": [0.0, 0.0, 0.01, 0.201, 0.69, 1.343, 1.96, 2.675, 3.157]}, "notes_on_the_results": {"remarks": ["HSE06's highest filled and lowest empty levels at Γ, which may be a defect's, lie 4.23, 4.13, 4.55, 4.55 eV apart in the cells. It puts the six levels on each side of the gap 1.27 eV further apart, on average, than r²SCAN does.", "Tauc's line is fitted to the cells' mean r²SCAN spectrum of independent electrons, raised by that much, where α is 30,000 to 200,000 cm⁻¹. α first reaches 10,000 cm⁻¹ at 4.70 eV and 100,000 cm⁻¹ at 5.55 eV.", "The cells' own indices are 1.849, 1.909, 1.908, 1.863, and those cells' mean density is 4.858 g/cm³."]}, "run_times": ["melt and quench on the learned potential PET-MAD-S 1.6 (with VASP's single points, to correct its pressure), 6 runs (98 to 100 atoms): 6,281 to 8,844 s each on 4 vCPUs (AMD EPYC).", "r²SCAN+rVV10 relaxation in VASP, 6 runs (98 to 100 atoms): 314 to 5,880 s each on 16 vCPUs (AMD EPYC).", "r²SCAN response to a field in VASP, 4 runs (98 to 100 atoms): 1,144 to 1,499 s each on 16 vCPUs (AMD EPYC, Intel Xeon).", "r²SCAN+rVV10 force constants in VASP, 4 runs (98 to 100 atoms): 557 to 1,176 s each on 16 vCPUs (AMD EPYC, Intel Xeon).", "r²SCAN+rVV10 elastic constants in VASP, 6 runs (98 to 100 atoms): 742 to 1,636 s each on 16 vCPUs (AMD EPYC, Intel Xeon).", "HSE06 levels in VASP, 4 runs (98 to 100 atoms): 195 to 298 s each on 16 vCPUs (AMD EPYC).", "r²SCAN optical spectrum in VASP, 4 runs (98 to 100 atoms): 579 to 932 s each on 16 vCPUs (AMD EPYC, Intel Xeon)."]}